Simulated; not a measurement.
{"step": "(EtCp)* → CH3CH2CCHCHCHCH*", "abbreviations": {"EtCp": "ethylcyclopentadienyl, C7H9"}, "face": "CoSi₂(110)", "about": "Part of a network of reactions for the thermal atomic layer deposition of CoSi2 on itself. The slab was cut from the crystal at rev-vdW-DF2's lattice (a = 5.349 Å), and is 7.6 Å thick, with its lowest 60% of atoms held and Co and Si outermost. In rev-vdW-DF2 its surface energy is 16% above that of the lowest face that was tried, (111), at chemical potentials midway between those of the film's equilibria with its two neighbouring solids. In rev-vdW-DF2's tests of this slab with Cl, CO and an adatom, a finer k-mesh than the energies' moved an energy of adsorption by up to 0.03 eV (1.8%), a wider cell (where the site was the same) by 0.02 eV (1.3%), and more held layers by 0.03 eV (1.8%), where the percentages are of those energies' mean size.", "method": "Plane-wave PAW DFT in our DFT code. rev-vdW-DF2 made the structures and vibrations, from starts that learned potentials proposed, and r²SCAN+rVV10, optB88-vdW and RPBE are single points on those structures. optB88-vdW is close kin to rev-vdW-DF2, so their agreement shows little, and RPBE has no dispersion, so it binds large fragments too weakly. A star marks what is adsorbed. Each fragment is alone in its cell on a clean face, where a film that grows is crowded and rough. Energies are electronic, with no zero-point energy unless they say so. The slab is Co30Si60, with its lowest 54 atoms held, in a cell of 1.21 nm² by 25 Å, with a dipole correction. Its k-mesh is 2×2 shifted for structures and 3×3 shifted for energies, which are extrapolated from a Gaussian smearing of 0.2 eV. Each energy had a search for lower electronic states. rev-vdW-DF2's also tested for a magnet, and the other methods have spin only where it found one. Wavenumbers are with the slab held still, so by the reduced mass the stretch of a bond to one of its atoms is too low, by up to about half where that atom is much the lighter. Reactants and products are each at their lowest found, and apart, from runs that aren't among those timed here. Atoms count as bonded within 1.22 times the sum of their covalent radii plus 0.1 Å, and hollows of different stacking aren't told apart.", "search": "The learned potential PET-MAD began 18 scans and 40 guesses with the bonds half made, and refined the lowest, which it also tried at 24 other places. Another learned potential climbed from 32 copies of the lowest tops. DFT tried 3 of the lowest paths, and a lower one may exist. Moves between sites and conformers are taken to be faster than the step. One calculator jumped between all these structures, which is the likely cause of any warning on its trajectory's energy.", "known_errors": ["Against 15 barriers of small molecules on Ru, Rh, Ir and NiAl, derived from measurements (three are those of functionals that match molecular beams, one of them RPBE), the mean absolute error was 0.41 eV (46% of the mean size) in rev-vdW-DF2, 0.50 (55%) in r²SCAN+rVV10, 0.35 (39%) in optB88-vdW and 0.16 (18%) in RPBE. On average rev-vdW-DF2 put the 7 from the gas 0.56 eV (77%) too low, the 5 splittings on the surface 0.29 eV (31%) too low and the 3 recombinations 0.28 eV (22%) too high. In rev-vdW-DF2, 29 differences between them of over 0.2 eV (0.87 on average) were 58% off, and 86% had the right sign. So rev-vdW-DF2 missed our pass mark (0.2 eV and 25%, with differences under 50% off and 85% right in sign). RPBE met it. Trends between faces are barely tested. No measured case had a halogen, a precursor or a large ligand, or was on Mo or a silicide.", "A random 162 steps were searched again on PET-MAD alone, about three times as hard and from another seed. In rev-vdW-DF2 its top was over 0.1 eV lower (about 14% of a typical barrier) in 24, and that much higher in 11. Only 10 of the lower ones were converged saddles that lead to the products, and those were at most 0.5 eV lower.", "As a test of the program alone, VASP made r²SCAN+rVV10 single points on the same structures for 1099 steps of smaller fragments without spin. Its barriers differed from our DFT code's by a mean 0.004 eV (0.6% of their mean size), and by at most 0.03."], "outcome": "The top is a saddle that was converged on DFT's forces, with a negative curvature along its mode. DFT relaxations from its two sides gave the structures before and after it. Those could stop at 0.05 eV/Å, so either may be a shelf and no true minimum.", "top_above_the_reactants_eV": {"rev-vdW-DF2": 0.79, "r²SCAN+rVV10": 0.57, "optB88-vdW": 0.91, "RPBE": 0.97, "range": "0.40 eV, 49% of their mean size (0.34 eV without RPBE)"}, "reaction_energy_eV": {"rev-vdW-DF2": 0.03, "r²SCAN+rVV10": -0.14, "optB88-vdW": 0.09, "RPBE": 0.34, "range": "0.48 eV, 320% of their mean size (0.23 eV without RPBE)", "signs": "differ"}, "rates": {"about": "By transition-state theory, at kT/h over the highest in free energy of the top and the two sides, with no tunnelling, diffusion or count of equivalent paths. Where two fragments meet, a constant is per site, and is to be multiplied by both coverages. The adsorbate's atoms vibrate harmonically on a rigid slab, with imaginary modes and those under 50 cm⁻¹ raised to that, which understates the entropy of what is loosely bound.", "°C": [200, 300, 400], "forward": {"rev-vdW-DF2_zero_point_change_to_the_top_eV": -0.07, "rev-vdW-DF2_prefactor_over_the_top_at_300_°C_per_s": "1.5e+12", "log10_rate_constant_per_s": {"rev-vdW-DF2": [4.5, 5.8, 6.8], "r²SCAN+rVV10": [6.8, 7.8, 8.4], "optB88-vdW": [3.1, 4.7, 5.9], "RPBE": [2.5, 4.2, 5.4], "range": [4.3, 3.6, 3.0], "range_without_RPBE": [3.7, 3.1, 2.5]}}, "backward": {"rev-vdW-DF2_zero_point_change_to_the_top_eV": -0.04, "rev-vdW-DF2_prefactor_over_the_top_at_300_°C_per_s": "1.7e+13", "log10_rate_constant_per_s": {"rev-vdW-DF2": [5.5, 6.9, 7.9], "r²SCAN+rVV10": [6.0, 7.3, 8.3], "optB88-vdW": [4.9, 6.4, 7.4], "RPBE": [6.8, 8.0, 8.8], "range": [1.9, 1.6, 1.4], "range_without_RPBE": [1.1, 0.9, 0.9]}}}, "in_rev-vdW-DF2": {"apart": {"(EtCp)*": "C to 1 Co and 1 Si (×2); C to 1 Co", "CH3CH2CCHCHCHCH*": "C to 1 Co and 1 Si (×2); C to 1 Co (×2); C to 1 Si"}, "along_the_path": {"before": {"eV_against_the_top_on_the_structures_mesh": -0.71, "parting_C8–C9_Å": 1.54, "bonded": "C to 1 Co and 1 Si (×2); C to 1 Co (×2); C to 1 Si"}, "top": {"eV_against_the_top_on_the_structures_mesh": 0.0, "parting_C8–C9_Å": 2.11, "bonded": "C to 1 Co and 1 Si (×4); C to 1 Co"}, "after": {"eV_against_the_top_on_the_structures_mesh": -0.5, "parting_C8–C9_Å": 2.83, "bonded": "C to 1 Co and 1 Si (×4); C to 1 Co"}}, "at_the_top": {"bonds_to_the_slab_Å": {"C8–Co(s)": [1.97], "C8–Si(s)": [2.07], "C9–Si(s)": [1.94], "C9–Co(s)": [2.07], "C11–Co(s)": [1.98], "C13–Si(s)": [2.08], "C13–Co(s)": [2.28], "C15–Co(s)": [2.11], "C15–Si(s)": [2.2]}, "own_bonds_Å": {"C1–C5": 1.53, "C5–C8": 1.51, "C9–C11": 1.42, "C11–C13": 1.46, "C8–C15": 1.45, "C13–C15": 1.55}, "bader_charge_e": -1.54, "bader_charges_e": {"C1": 0.03, "C5": 0.07, "C8": -0.47, "C9": -0.68, "C11": -0.09, "C13": -0.41, "C15": -0.27}, "work_function_eV": {"clean": 5.09, "with_it": 4.19}, "d_band_centre_of_the_bonded_atoms_when_clean_eV": -1.17, "largest_move_of_a_slab_atom_Å": 0.2, "wavenumbers_cm-1": "306i 62 94 112 158 216 223 264 301 323 431 486 528 561 594 714 764 766 787 836 861 885 925 970 994 1028 1040 1067 1132 1165 1239 1251 1287 1300 1318 1356 1418 1436 1445 2898 2937 2948 3003 3013 3023 3048 3057 3078", "structure_Å": "C1 0.00 0.00 3.45; H2 0.98 0.16 3.92; H3 -0.77 0.06 4.23; H4 -0.17 0.82 2.73; C5 -0.08 -1.36 2.75; H6 0.04 -2.15 3.51; H7 -1.09 -1.50 2.31; C8 0.96 -1.57 1.68; C9 1.22 -3.66 1.54; H10 0.41 -4.32 1.88; C11 2.53 -3.73 2.09; H12 2.84 -4.45 2.85; C13 3.29 -2.53 1.76; H14 4.31 -2.42 2.14; C15 2.38 -1.27 1.80; H16 2.74 -0.50 2.48; Co(s) 1.40 -0.48 0.10; Si(s) 0.77 -2.67 -0.07; Co(s) 2.69 -4.01 0.14; Si(s) 3.24 -1.77 -0.17"}}, "run_times": ["a search for a fragment's poses with the learned potential PET-MAD (106 atoms): 738 s on 16 vCPUs (AMD EPYC).", "a search for a step's saddles with the learned potential PET-MAD (106 atoms): 1,180 s on 16 vCPUs (Intel Xeon).", "rev-vdW-DF2 search for a saddle and its ends in our DFT code, with the learned potential PET-MAD choosing the steps (106 atoms): 1,061 s on 16 vCPUs (AMD EPYC).", "rev-vdW-DF2 relaxation of a slab in our DFT code (90 atoms): 25 s on 16 vCPUs (AMD EPYC).", "rev-vdW-DF2 single point on a slab in our DFT code, with a search for lower electronic states, 3 runs (90 to 106 atoms): 59 to 470 s each on 16 vCPUs (AMD EPYC, Intel Xeon).", "r²SCAN+rVV10 single point on a slab in our DFT code, with a search for lower electronic states, 2 runs (90 to 106 atoms): 132 to 351 s each on 16 vCPUs (AMD EPYC, Intel Xeon).", "optB88-vdW single point on a slab in our DFT code, with a search for lower electronic states, 2 runs (90 to 106 atoms): 51 to 154 s each on 16 vCPUs (AMD EPYC, Intel Xeon).", "RPBE single point on a slab in our DFT code, with a search for lower electronic states, 2 runs (90 to 106 atoms): 38 to 83 s each on 16 vCPUs (AMD EPYC, Intel Xeon).", "searches for saddles and their ends with a learned potential, and not DFT (106 atoms): 18 s on one shared H100.", "rev-vdW-DF2 force constants of an adsorbate by finite differences in our DFT code, 3 runs (106 atoms): 448 to 979 s each on 16 vCPUs (AMD EPYC, Intel Xeon)."]}